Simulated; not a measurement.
{"formula": "CaZnSi2", "space_group": "Cmcm", "property": "optical response and colour of a metal", "method": {"name": "r²SCAN", "program": "dft", "known_error": "In our tests on 21 metals, its reflectance near 633 nm missed the measured one by 4 percentage points in the median, but by 19 to 28 in copper, TiN and AuAl₂, and in an earlier test by 38 in VN."}, "notes": ["The spectrum is that of independent particles, without local fields or spin–orbit coupling. The free electrons' damping isn't calculated, but taken as 0.1 eV. The transitions between bands are smeared by 0.1 eV, and their lifetimes, which would smooth peaks and dips, are left out.", "A reflectance is a flat surface's at normal incidence, and the colour is that of its mirror reflection in daylight. They and ε are means over polarisations. The film is free-standing and has that mean ε, and the sunlight is AM1.5G. The sphere is far smaller than the wavelength, and a value for a range is a mean over photon energy. The dip is the lowest clear local minimum from 390 to 750 nm, and its place is only rough.", "The lowest plasmon is taken as the first energy at which ε₁ rises through zero with an ε₂ under 2, or under 5 if that zero is sharp. The strongest peak of energy loss can lie far higher. Over 8 eV ε₁ often grazes zero, so the plasmon can be many eV wide, and another zero could have counted. Its energy hasn't been tested against measurement."], "structure": {"cell": {"a": 4.375, "b": 17.323, "c": 4.014}, "sites": [["Ca", "4c", 0, 0.1005, 0.25], ["Zn", "4c", 0, 0.3283, 0.25], ["Si", "4c", 0, 0.4649, 0.25], ["Si", "4c", 0, 0.7532, 0.25]], "relaxed_in": "r²SCAN", "starting_structure": "a calculated one from the Alexandria database"}, "values": {"unscreened_plasma_energy_of_free_electrons_eV": 4.71, "least_unscreened_plasma_energy_over_polarisations_eV": 1.9, "polarisation_of_plasmon_and_onset": "along a", "lowest_plasmon_eV": 14.54, "interband_onset_eV": null, "reflectance_percent": {"450 nm": 46, "550 nm": 52, "633 nm": 57, "650 nm": 58}, "permittivity_at_633_nm": {"ε1": 1.9, "ε2": 18}, "dip_in_reflectance": {"wavelength_nm": 470, "reflectance_percent": 45}, "interband_ε2": {"0.5 eV": 41, "0.75 eV": 27, "1 eV": 20, "1.25 eV": 15, "1.5 eV": 15, "2 eV": 17, "3 eV": 17, "5 eV": 8.1}, "colour_CIELAB": {"L*": 77, "a*": 3, "b*": 6, "C*": 7}, "sunlight_absorbed_by_an_opaque_piece_percent": 42, "daylight_through_a_10_nm_film_percent": 28, "width_of_hyperbolic_range_eV": 0.64, "absorption_of_a_small_sphere_in_water_um2_per_um3": {"400 to 700 nm": 15, "700 to 1350 nm": 4.6}, "mean_interband_ε2_from_800_to_2500_nm": 22}, "ground_state": {"method": "r²SCAN", "program": "dft", "energy_above_hull_meV_per_atom": 89, "magnetic_order": "none"}, "notes_on_the_results": {"notes": ["The free electrons' plasma energy is 4.71 eV (5.8 along a, 1.9 along b and 5.4 along c). The plasmon is given for light polarised along a, where the crystal conducts best. That polarisation's ε₁ first rises through zero at 2.64 eV, but with an ε₂ of 10 that is too damped to count as a plasmon. The lowest zero that is sharp, or has little loss, is the plasmon at 14.54 eV.", "Up to 8 eV, the mean ε₂ of the transitions between bands has local peaks of 18 at 1.8 eV and 19 at 3.4 eV. For light polarised along a, the ε₂ of the transitions between bands is already over 1 at 0.3 eV, the lowest energy that is looked at, so no onset is given. A clear window, in which it stays under 1 just above the plasmon, is looked for only where the plasmon lies under 5 eV.", "At 633 nm, by axis, ε is −7.2 + 10i along a, 18 + 20i along b and −4.8 + 23i along c. Depending on the polarisation, it reflects 61% along a, 49% along b and 60% along c, a contrast of 12 points.", "The absorption of a small sphere of it in water has no strong, clear peak between 0.5 and 5 eV, but rises to 62 μm² per μm³ by 5 eV. The sphere's plasmon needs ε₁ near −3.5 and a small ε₂.", "From 1.21 eV to 1.85 eV the crystal is hyperbolic: ε₁ is negative for one polarisation and positive for another, and in both larger in size than ε₂. The loss matters least at 1.72 eV, where ε is −15 + 11i along a, 19 + 13i along b and 4.5 + 28i along c. Its lower end is set by the negative ε₁, and just beyond it ε is −28 + 28i along a. Its upper end is set by the negative ε₁, and just beyond it ε is −9.7 + 9.8i along a. The next widest such range is from 0.60 to 1.12 eV."]}, "run_times": {"this_property": ["r²SCAN single point with independent-particle optics (8 atoms, 384 k-points, 192-point k-mesh for the optics, 87 bands, k·p interpolation between the k-points): 2.3 min on 4 vCPUs (Intel Xeon)."]}}